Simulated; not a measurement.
{"series": "Competing phases: rutile TiO₂ with 1 Nd for Ti in 16 formula units, made neutral, in the lowest arrangement found, stress-free", "what_changes": "what makes it neutral", "about": "These values are gathered from the members' own records, and the series may have further members that aren't given here. A pair of members is compared in the methods that have both. The methods disagree on it if two put it in opposite orders, each by more than any stated margin, and it's otherwise too close to tell if one is within that margin. Signs are counted likewise. A percentage is null where the mean size is within the margin. Agreement between methods doesn't show that they're right.", "quantities": [{"quantity": "the anatase phase's energy over the rutile one's, in meV per formula unit", "methods_and_checks": ["DFT in VASP at 0 K, in small ordered cells, from structures that the learned potential PET-MAD proposed. Each functional has its own relaxations, but for HSE06, which is on the r²SCAN+rVV10 structures. Of the checks against measurements that bear on such cells, r²SCAN+rVV10 passed none and missed 1, as the members' records say. A doped cell is one arrangement in one shape of cell, either of which can decide the sign of a change. Every method here puts undoped anatase, brookite and α-PbO₂-type TiO₂ below rutile, though all three are measured to lie above it."], "members": [{"member": "1 F for O", "note": "The rutile cell is partly rebuilt, since its framework has 2 bonds that the ideal phase lacks. ", "r²SCAN+rVV10": -11.3, "PBEsol": -70.9, "LDA": -39.2, "HSE06": -107.8}, {"member": "1 Ta for Ti", "note": "The rutile cell is partly rebuilt, since its framework has 2 bonds that the ideal phase lacks. ", "r²SCAN+rVV10": 8.2, "PBEsol": -53.1, "LDA": -20.3, "HSE06": -90.2}, {"member": "1 interstitial H", "note": "The rutile cell is partly rebuilt, since its framework has 2 bonds that the ideal phase lacks. ", "r²SCAN+rVV10": 5.3, "PBEsol": -52.3, "LDA": -19.9, "HSE06": -89.7}], "agreement": {"margin": 1.5, "all methods": {"on_each_member's_sign": {"agree": 1, "disagree": 2}, "on_each_pair's_order": {"agree": 2, "disagree": 0, "too_close_to_tell": 1}}, "PBEsol against r²SCAN+rVV10": {"on_each_member's_sign": {"agree": 1, "disagree": 2}, "on_each_pair's_order": {"agree": 2, "disagree": 0, "too_close_to_tell": 1}, "mean_difference": -59.5, "mean_absolute_difference_as_percent_of_the_mean_size": 719.8, "mean_absolute_difference_in_changes_between_members_as_percent_of_their_mean_size": 19.0}, "LDA against r²SCAN+rVV10": {"on_each_member's_sign": {"agree": 1, "disagree": 2}, "on_each_pair's_order": {"agree": 2, "disagree": 0, "too_close_to_tell": 1}, "mean_difference": -27.2, "mean_absolute_difference_as_percent_of_the_mean_size": 329.0, "mean_absolute_difference_in_changes_between_members_as_percent_of_their_mean_size": 16.9}, "HSE06 against r²SCAN+rVV10": {"on_each_member's_sign": {"agree": 1, "disagree": 2}, "on_each_pair's_order": {"agree": 2, "disagree": 0, "too_close_to_tell": 1}, "mean_difference": -96.6, "mean_absolute_difference_as_percent_of_the_mean_size": 1169.0, "mean_absolute_difference_in_changes_between_members_as_percent_of_their_mean_size": 17.4}}}, {"quantity": "the α-PbO₂-type phase's energy over the rutile one's, in meV per formula unit", "methods_and_checks": ["DFT in VASP at 0 K, in small ordered cells, from structures that the learned potential PET-MAD proposed. Each functional has its own relaxations, but for HSE06, which is on the r²SCAN+rVV10 structures. Of the checks against measurements that bear on such cells, r²SCAN+rVV10 passed none and missed 1, as the members' records say. A doped cell is one arrangement in one shape of cell, either of which can decide the sign of a change. Every method here puts undoped anatase, brookite and α-PbO₂-type TiO₂ below rutile, though all three are measured to lie above it."], "members": [{"member": "1 F for O", "note": "The rutile cell is partly rebuilt, since its framework has 2 bonds that the ideal phase lacks. The α-PbO₂-type cell is partly rebuilt, since its framework has 2 bonds that the ideal phase lacks. ", "r²SCAN+rVV10": -48.4, "PBEsol": -40.8, "LDA": -46.5, "HSE06": -31.0}, {"member": "1 Ta for Ti", "note": "The rutile cell is partly rebuilt, since its framework has 2 bonds that the ideal phase lacks. The α-PbO₂-type cell is partly rebuilt, since its framework has 3 bonds that the ideal phase lacks. ", "r²SCAN+rVV10": -67.8, "PBEsol": -58.8, "LDA": -72.7, "HSE06": -44.5}], "agreement": {"margin": 1.5, "all methods": {"on_each_member's_sign": {"agree": 2, "disagree": 0}, "on_each_pair's_order": {"agree": 1, "disagree": 0}}, "PBEsol against r²SCAN+rVV10": {"on_each_member's_sign": {"agree": 2, "disagree": 0}, "on_each_pair's_order": {"agree": 1, "disagree": 0}, "mean_difference": 8.3, "mean_absolute_difference_as_percent_of_the_mean_size": 14.3, "mean_absolute_difference_in_changes_between_members_as_percent_of_their_mean_size": 7.2}, "LDA against r²SCAN+rVV10": {"on_each_member's_sign": {"agree": 2, "disagree": 0}, "on_each_pair's_order": {"agree": 1, "disagree": 0}, "mean_difference": -1.5, "mean_absolute_difference_as_percent_of_the_mean_size": 5.9, "mean_absolute_difference_in_changes_between_members_as_percent_of_their_mean_size": 35.1}, "HSE06 against r²SCAN+rVV10": {"on_each_member's_sign": {"agree": 2, "disagree": 0}, "on_each_pair's_order": {"agree": 1, "disagree": 0}, "mean_difference": 20.3, "mean_absolute_difference_as_percent_of_the_mean_size": 35.0, "mean_absolute_difference_in_changes_between_members_as_percent_of_their_mean_size": 30.4}}}]}